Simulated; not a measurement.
{"formula": "Cs2ReI2Br4", "space_group": "I4/mmm", "property": "electric field gradients and quadrupole couplings", "method": {"name": "r²SCAN+rVV10", "program": "dft", "known_error": "In our tests on 74 crystals, none a known magnet or with a U, 83 quadrupole couplings lay typically 10% from the measured ones, but small ones can be far off, and in four salts with nearly degenerate d orbitals Fe's Mössbauer splittings were mostly 1.6 to 3 times too large."}, "notes": ["The gradients are for atoms at rest. Vzz is the tensor's principal value of largest size. A coupling is the size of eQVzz/h, for the isotope's tabulated quadrupole moment Q (Stone, IAEA, INDC(NDS)-0833, 2021). The gradients are calculated with harder PAW data than usual, which can change the gradients at elements other than Re by about a tenth.", "Spin–orbit coupling is left out, which can move the gradients at and beside Re and I. In our tests it moved some heavy elements' by next to nothing, and Bi's in Bi₂Se₃ by over half.", "The gradients are those of the magnetic state, whose order, uneven filling of the orbitals or slight distortion can give a site a gradient or an asymmetry that the structure's symmetry forbids. Where it makes a site's atoms differ, the largest is given. An NQR line leaves out the hyperfine field of that order, which would split it.", "The remaining notes are on the crystal's structure and ground state.", "Without a U, the gap in r²SCAN+rVV10 of a compound with moments on an open d shell can be several times too narrow.", "With spin–orbit coupling a gap in r²SCAN+rVV10 is usually too narrow, so it needn't be nearer the real one than the gap without.", "The magnetic orders were compared without spin–orbit coupling, which is strong on Re, and can change which is lowest.", "r²SCAN+rVV10 can choose the wrong magnetic order, or give one to a crystal that really has none."], "values": {"sites": {"Cs": {"Vzz_1e21_V_per_m2": 1.26, "asymmetry": 0.0, "isotope": "133Cs", "quadrupole_coupling_size_MHz": 0.104, "highest_NQR_line_MHz": 0.022}, "Re": {"Vzz_1e21_V_per_m2": 3.33, "asymmetry": 0.0, "Vzz_axis": "along c (towards a neighbouring I)", "isotope": "187Re", "quadrupole_coupling_size_MHz": 156, "highest_NQR_line_MHz": 46.8}, "I": {"Vzz_1e21_V_per_m2": 50.2, "asymmetry": 0.0, "isotope": "127I", "quadrupole_coupling_size_MHz": 835, "highest_NQR_line_MHz": 251}, "Br": {"Vzz_1e21_V_per_m2": 31.9, "asymmetry": 0.04, "isotope": "79Br", "quadrupole_coupling_size_MHz": 238, "highest_NQR_line_MHz": 119}}}, "structure": {"cell": {"a": 7.832, "c": 10.594}, "sites": [["Cs", "4d", 0, 0.5, 0.25], ["Re", "2a", 0, 0, 0], ["I", "4e", 0, 0, 0.2579], ["Br", "8h", 0.228, 0.228, 0]], "relaxed_in": "r²SCAN+rVV10", "starting_structure": "a calculated one, made by putting other elements into a structure from the Materials Project or the Crystallography Open Database and relaxing it with the learned potential PET-OMat"}, "ground_state": {"method": "r²SCAN+rVV10", "program": "dft", "energy_above_hull_meV_per_atom": 8, "magnetic_order": "antiferromagnetic"}, "notes_on_the_results": {"notes": ["By Löwdin's projections, Re's d orbitals hold 5.47 electrons, and dxy + dx²−y² − (dxz + dyz)/2 − dz² is −0.09, with z along the axis of Vzz. These counts move charge from anions to cations, so they compare only between sites with like neighbours, and to about 0.03 electron. A positive imbalance makes Vzz more positive, but uneven p orbitals, which aren't counted, often outweigh it."]}, "run_times": {"this_property": ["r²SCAN+rVV10 single point with electric field gradients (18 atoms, 64 k-points, spin-polarised, 800 eV cutoff): 1.8 min on 16 vCPUs (Intel Xeon).", "r²SCAN+rVV10 single point (18 atoms, 64 k-points, spin-polarised): 25 s on 16 vCPUs (Intel Xeon).", "Together these used 35 vCPU-minutes."]}}